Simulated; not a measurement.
{"formula": "Y3MgN", "space_group": "Cmmm", "property": "plasma frequency and Fermi velocity", "method": {"name": "r²SCAN", "program": "The DFT code and BoltzTraP2 26.3.1", "known_error": "In our tests on 28 metals, its plasma frequencies missed the measured ones by 13% in the median and were mostly too high, most of all in the magnets Fe and FeSn, at 1.7 and 2.6 times the measured."}, "notes": ["BoltzTraP2 interpolated the bands from 1028 irreducible k-points. The sums over the Fermi surface are at 300 K, without spin–orbit coupling. The plasma frequency is Drude's, unscreened. All electrons are taken to have one mean free path λ, which isn't calculated. Correlations that make electrons heavier are left out."], "caution": "The crystal's structure or ground state is in some doubt; see the notes after the results.", "values": {"plasma_frequency_eV": 1.62, "rms_fermi_velocity_1e5_m_per_s": 1.94, "resistivity_times_mean_free_path_1e-16_ohm_m2": 41.7, "lowest_plasma_frequency_eV": 1.13, "highest_plasma_frequency_eV": 1.96, "resistivity_times_mean_free_path_along_best_axis_1e-16_ohm_m2": 28.8, "resistivity_times_mean_free_path_along_worst_axis_1e-16_ohm_m2": 82.9}, "structure": {"cell": {"a": 6.983, "b": 13.853, "c": 4.862}, "sites": [["Y", "4e", 0.25, 0.25, 0], ["Y", "4g", 0.2351, 0, 0], ["Y", "4j", 0, 0.1358, 0.5], ["Mg", "4j", 0, 0.3812, 0.5], ["N", "4i", 0, 0.1298, 0]], "relaxed_in": "r²SCAN", "starting_structure": "a calculated one from the Alexandria database"}, "ground_state": {"method": "r²SCAN", "program": "dft", "energy_above_hull_meV_per_atom": 27, "magnetic_order": "none"}, "notes_on_the_results": {"notes": ["The plasma frequency is 1.96 eV along c, 1.65 along b and 1.13 along a, with a root mean square of 1.62. On their own k-mesh, these sums have 0.62 states per eV and atom at the Fermi level.", "The resistivity times λ is 28.8 × 10⁻¹⁶ Ω m² along c, 39.8 along b and 82.9 along a, with a harmonic mean of 41.7.", "The remaining notes are on the crystal's structure and ground state.", "Another structure of this formula, one from Alexandria in space group Pm-3m, lies 25 meV per atom below the crystal."]}, "run_times": {"this_property": ["r²SCAN single point with band energies, 7 runs (10 atoms, 192 k-points): from 11 s (bands at 69 k-points) to 36 s (bands at 1,028 k-points) on 16 vCPUs (AMD EPYC), summing to 2.3 min.", "BoltzTraP2, band interpolation and Boltzmann transport, 4 runs (10 atoms, 7 bands): from 3 s (69 irreducible k-points) to 7 s (1,028 irreducible k-points) on 4 vCPUs (Intel Xeon), summing to 16 s.", "Together these used 38 vCPU-minutes."]}}